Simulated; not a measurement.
{"formula": "K2AuU2Se6", "space_group": "C2/m", "property": "relaxed structure and formation energy", "method": {"name": "r²SCAN+rVV10", "program": "dft", "known_error": "On compounds of Pa to Cm in our tests, with or without rVV10, it missed over 50 measured formation enthalpies by 0.07 to 0.08 eV per atom and 147 volumes by 2.2% on average. Its competing phases and elements may have used any of our builds. Put on one zero, their energies agreed within 0.13 meV per atom in nine of ten, but about one magnetic run in fifty ended in another state."}, "notes": ["A learned potential took the relaxation's first steps, and DFT finished it. No distortion of lower symmetry was looked for, except any that an order of spins or orbitals brings, so the crystal may be unstable against one.", "The values with spin–orbit coupling rest on a further run, with no atom moved and the spins started along c. All the others leave it out. With Pa to Cm we haven't tested the coupling's effect on the formation energy against measurement, and it can differ much between functionals and between programs.", "The hull is built from a list of measured and predicted phases of these elements, in the same method. Most of those were relaxed by a learned potential and then loosely by DFT, which in a few left the potential's cell as it was.", "In our tests the cohesive energies of 22 transition metals missed by 0.4 eV per atom on average, and a compound carries its elements' errors in proportion.", "In our tests the cohesive energies of Th to Cm missed by up to 1 eV per atom.", "A label such as Se1 counts that element's sites, in the structure's order.", "The formation energy is relative to bcc K, fcc Au, α-U and trigonal Se.", "Our list of phases has no other structure of this formula, so none was compared.", "A partly filled 5f shell has several states in r²SCAN, and a calculation can end in one that is up to 0.1 eV per atom above the lowest, with another gap and another ranking of the magnetic orders.", "The moments on uranium are the spins alone, without the orbital moment, which opposes the spin and is usually as large or larger. The real moments on uranium, and their order, may be quite different, or they may vanish.", "Uranium has no stable isotope, so this crystal is radioactive.", "Its gap is called direct or indirect in the zone of the magnetic cell, which is twice as large as the crystal's primitive cell and folds its bands. r²SCAN puts the filled 5f levels of uranium too high and the empty ones too low, so the real gap may be much wider than r²SCAN's.", "r²SCAN+rVV10 can choose the wrong magnetic order, or give one to a crystal that really has none."], "caution": "Some of these results are doubtful; see the notes after them.", "structure": {"cell": {"a": 6.777, "b": 13.271, "c": 7.946, "beta": 104.59}, "sites": [["K", "4g", 0, 0.1463, 0], ["Au", "2c", 0, 0, 0.5], ["U", "4h", 0, 0.3382, 0.5], ["Se", "4i", 0.2557, 0, 0.3183], ["Se", "8j", 0.2485, 0.1938, 0.7135]], "relaxed_in": "r²SCAN+rVV10", "before_relaxation": {"source": "a calculated one from the Alexandria database", "space_group": "C2/m", "cell": {"a": 6.827, "b": 13.489, "c": 8.079, "beta": 104.14}, "sites": [["K", "4g", 0, 0.147, 0], ["Au", "2c", 0, 0, 0.5], ["U", "4h", 0, 0.3379, 0.5], ["Se", "4i", 0.2587, 0, 0.3217], ["Se", "8j", 0.246, 0.1976, 0.7091]]}}, "values": {"formation_energy_eV_per_atom": -1.234, "energy_above_hull_meV_per_atom": 97, "cohesive_energy_eV_per_atom": 4.31, "band_gap_eV": 0.31, "gap_is_direct": true, "least_direct_gap_eV": 0.31, "density_g_per_cm3": 5.88, "volume_Å3_per_atom": 31.43, "magnetic_order": "antiferromagnetic", "kind_of_order_is_decided_in_this_method": true, "net_moment_μB_per_formula_unit": 0.0, "formation_energy_with_spin_orbit_eV_per_atom": -1.24, "band_gap_with_spin_orbit_eV": 0.25, "dimensions_of_bonding": 3, "is_polar": false, "nearest_neighbours_Å": {"Au–Se": 2.52, "U–Se": 2.72, "K–Se": 3.22}, "neighbours": {"K": "6 Se (2 at 3.22, 2 at 3.26 and 2 at 3.31 Å)", "Au": "6 Se (2 at 2.52 and 4 at 3.30 Å, the nearest two 180° apart)", "U": "6 Se (2 at 2.72, 2 at 2.82 and 2 at 2.87 Å) [USe₆ octahedron, angles 83 to 100°]", "Se1": "1 Au at 2.52 Å, 2 U at 2.87 Å and 2 K at 3.31 Å", "Se2": "2 U at 2.72 and 2.82 Å (96° apart), 2 K at 3.22 and 3.26 Å and 1 Au at 3.30 Å"}, "shortest_distances_of_other_pairs_Å": {"K–K": 3.88}, "lowest_mixture_of_other_formulas": [{"formula": "KAuUSe3", "space_group": "Cmcm", "share_of_atoms": 0.545, "formation_energy_eV_per_atom": -1.224, "structure_is_from": "OQMD"}, {"formula": "KU2Se6", "space_group": "Immm", "share_of_atoms": 0.273, "formation_energy_eV_per_atom": -1.362, "structure_is_from": "the Materials Project"}, {"formula": "K2USe3", "space_group": "C2/m", "share_of_atoms": 0.182, "formation_energy_eV_per_atom": -1.606, "structure_is_by_analogy": true}], "energy_above_that_mixture_meV_per_atom": 97}, "notes_on_the_results": {"notes": ["Through its 6 Se, Au shares edges with 6 U. Through its 6 Se, U shares edges with 3 Au and 3 U. That count leaves out K.", "Spin–orbit coupling changes the gap by at most a third, and on average narrows the direct gaps by under a third of the least one, so the bands are taken not to be inverted by it. Its band edges weren't searched for again with spin–orbit coupling, so its gap with that may be too wide."]}, "run_times": {"relaxation_and_ground_state": ["The learned potential PET-OMat, first guess at the structure, which DFT may not use (11 atoms): 13 s on 4 vCPUs (AMD EPYC).", "r²SCAN+rVV10 single point (11 atoms, 30 k-points, spin-polarised): 47 s on 4 vCPUs (Intel Xeon).", "r²SCAN+rVV10 single point, 21 runs: from 20 s (11 atoms, 180 k-points, light settings) to 3.7 min (22 atoms, 144 k-points, spin-polarised) on 16 vCPUs (Intel Xeon), summing to 30 min.", "r²SCAN+rVV10 relaxation, 5 runs (spin-polarised): from 11 min (11 atoms, 108 k-points, 10 steps) to 18 min (22 atoms, 36 k-points, 11 steps) on 16 vCPUs (Intel Xeon), summing to 70 min.", "r²SCAN+rVV10 single point, 3 runs (22 atoms, spin-polarised): from 68 s (80 k-points, light settings) to 3.5 min (144 k-points) on 16 vCPUs (Intel Xeon), summing to 6.3 min.", "r²SCAN+rVV10 single point with band energies, 4 runs (22 atoms, spin-polarised): from 37 s (18 k-points, bands at 14 k-points) to 5.8 min (144 k-points, bands at 120 k-points) on 16 vCPUs (Intel Xeon), summing to 16 min.", "r²SCAN+rVV10+SOC single point with band energies (22 atoms, 18 k-points, bands at 14 k-points): 2.6 min on 16 vCPUs (Intel Xeon).", "Together these used 33 vCPU-hours."]}}